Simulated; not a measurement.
{"formula": "TiN", "space_group": "Fm-3m", "property": "dilute substitutional solute", "of": {"solute": "Sc", "on_the_site_of": "Ti"}, "method": {"name": "r²SCAN supercell, relaxed in a fixed cell and corrected for its strain", "program": "dft", "known_error": "In pure non-magnetic metals, plain r²SCAN missed 22 measured heats of solution by 0.13 eV on average and up to 0.5, 32 changes of volume by 0.6 Å³ and up to 3.8, with transition metals' the worst, and 18 bindings with a vacancy by 0.07 eV and up to 0.2, and all three heats at saturation were 0.3 to 0.7 eV too high; no compound was checked."}, "notes": ["One atom of Sc took the place of one of Ti in a supercell of 72 atoms that repeats every 9.5 Å, and the atoms were relaxed in the fixed cell.", "No site between the atoms was calculated. Each relaxation kept its starting symmetry, so a lower form with less would have been missed. Zero-point motion and the entropy of vibrations are left out."], "values": {"replaces": "Ti", "heat_of_solution_from_its_element_eV": -3.21, "chemical_potential_of_the_replaced_atom_for_that_heat_from_its_element_eV": -2.86, "heat_of_solution_at_saturation_eV": 0.14, "change_of_volume_Å3_per_solute_atom": 3.2, "strongest_binding_with_a_neighbouring_vacancy_that_is_not_rare_at_that_chemical_potential_eV": -0.08, "that_vacancy_is_of": "Ti"}, "structure": {"cell": {"a": 4.232}, "sites": [["Ti", "4a", 0, 0, 0], ["N", "4b", 0.5, 0.5, 0.5]], "relaxed_in": "r²SCAN", "starting_structure": "a measured one from the Crystallography Open Database"}, "ground_state": {"method": "r²SCAN", "program": "dft", "energy_above_hull_meV_per_atom": 0, "magnetic_order": "none"}, "notes_on_the_results": {"notes": ["Its heat of solution on Ti is −3.21 eV, counted from hcp Sc (space group P6_3/mmc, ferromagnetic in r²SCAN, unlike the real metal; the moments lower it by about 40 meV per atom), so dissolving it gives off heat. That is for the growth of the host that favours the solute most, with a chemical potential, counted from the element at 0 K, of −2.86 eV for Ti, in equilibrium with N₂ gas at 1000 K and 1 bar. At saturation the heat on Ti is 0.14 eV, with chemical potentials, counted from the elements at 0 K, of −1.46 eV for Sc and −0.97 eV for Ti, in equilibrium with solid ScTiN₂ from Alexandria. That heat depends on how stable solid ScTiN₂ really is, for which only a predicted structure was used. The higher that is, the less dissolves there. The other elements' sites weren't calculated, and may be cheaper.", "Relaxing moves the nearest atoms: 6 N by 0.04 Å outwards on average. By the cell's stress and the host's bulk modulus, each atom of Sc would swell the crystal by 3.2 Å³, or 33% of a mean atom's volume. The Sc has next to no moment.", "Its binding energy with a vacancy of Ti at 2.99 Å is −0.08 eV, so they repel. There the Sc, which is on Ti, moves 0.08 Å towards the empty site. With other neighbours it is −0.19 eV for N at 2.12 Å. Each is counted from the solute and the vacancy in cells of their own, with every cell corrected for its strain. A lone vacancy takes 0.17 eV on Ti and 2.02 eV on N, in the growth for which the heat of solution is given. A kind that takes over 0.3 eV more than the cheapest is rare, and its binding doesn't count."]}, "run_times": {"this_property": ["Choice of a supercell: 6 s on 16 vCPUs (Intel Xeon).", "r²SCAN single point, 3 runs (2 atoms, 7,776 k-points): 40 to 46 s each on 4 vCPUs (Intel Xeon), summing to 2.1 min.", "r²SCAN single point, 12 runs: from 22 s (72 atoms, 3×3×3 k-mesh, spin-polarised) to 5.0 min (71 atoms, 6×6×6 k-mesh) on 16 vCPUs, summing to 22 min.", "r²SCAN relaxation in a fixed cell, 10 runs (3×3×3 k-mesh): from 15 s (72 atoms, 4 steps) to 79 s (71 atoms, 6 steps) on 16 vCPUs (AMD EPYC), summing to 7.2 min.", "Together these used 7.8 vCPU-hours.", "Its runs, timed or not, include those on the perfect crystal, but not any shared ones behind its elements' energies and its competing phases."]}}